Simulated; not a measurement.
{"formula": "NaYTe4O10", "space_group": "P4_2/nbc", "property": "relaxed structure and ground state", "method": {"name": "SCAN", "program": "VASP 6.6.1", "in_general": "The crystal is relaxed with density functional theory in VASP, a plane-wave PAW code, using SCAN, a meta-GGA functional, with spin. DFT starts from a learned potential's guess (PET-MAD or PET-OMat) where that lies near the starting structure, and from the starting structure too where the guess goes far. A few collinear magnetic orders are tried wherever a moment survives, and the relaxation keeps the starting symmetry unless such an order lowers it. All this is at 0 K, for perfectly ordered crystals, without zero-point energy, spin–orbit coupling, a Hubbard U or long-range dispersion forces. VASP gives the energies, forces and stresses, and our own optimiser moves the atoms and the cell, with the stress corrected for the finite cutoff."}, "structure": {"origin_choice": 2, "cell": {"a": 8.959, "c": 13.363}, "sites": [["Na", "4c", 0.25, 0.25, 0.25], ["Y", "4a", 0.25, 0.25, 0], ["Te", "16k", 0.0346, 0.5582, 0.1205], ["O", "8j", 0.5482, 0.5482, 0.25], ["O", "16k", 0.0287, 0.1249, 0.9481], ["O", "16k", 0.093, 0.1703, 0.3713]], "relaxed_in": "SCAN", "starting_structure": "a measured one from the Crystallography Open Database", "before_relaxation": {"space_group": "P4_2/nbc", "origin_choice": 2, "cell": {"a": 8.934, "c": 13.485}, "sites": [["Na", "4c", 0.25, 0.25, 0.25], ["Y", "4a", 0.25, 0.25, 0], ["Te", "16k", 0.0348, 0.5557, 0.1218], ["O", "8j", 0.5466, 0.5466, 0.25], ["O", "16k", 0.03, 0.1254, 0.9464], ["O", "16k", 0.0924, 0.1694, 0.3716]]}}, "values": {"volume_Å3_per_atom": 16.76, "density_g_per_cm3": 4.84, "formation_energy_eV_per_atom": -1.722, "band_gap_eV": 3.61, "least_direct_gap_eV": 3.61, "magnetic_order": "none"}, "measured": ["Measured at 298 K: a = 8.934 Å and c = 13.485 Å (Kim et al., Inorganic Chemistry, 2014; COD 4341953). The relaxed volume is 0.3% smaller. In the measured cell, the relaxed fractional coordinates put every atom within 0.03 Å of its measured place."], "notes_on_the_results": {"notes": ["Relaxed NaYTe₄O₁₀: space group P4_2/nbc, 64 atoms in the primitive cell, 16.76 Å³ per atom, 4.84 g/cm³", "Neighbours: Na has 6 O (4 at 2.26 and 2 at 2.56 Å). Y has 8 O (4 at 2.33 and 4 at 2.38 Å). Te has 4 O (3 at 1.87 to 1.98 and 1 at 2.45 Å) [TeO₃ trigonal pyramid]. O1 has 2 Te at 1.98 Å (135° apart) and 1 Na at 2.56 Å. O2 has 2 Te at 1.88 and 2.45 Å and 1 Y at 2.38 Å. O3 has 1 Te at 1.87 Å, 1 Na at 2.26 Å and 1 Y at 2.33 Å. The shortest Na–Y distance is 3.34 Å.", "Formation energy: −1.722 eV per atom, from bcc Na (space group Im-3m), hcp Y (space group P6_3/mmc, ferromagnetic in SCAN, unlike the real metal), trigonal Te (space group P3_121) and O₂ molecules.", "Magnetism: no moments survive from a start with parallel spins.", "Band gap (SCAN): 3.61 eV, direct, at Γ. The valence bands are as high at a point near k = (0, 0, 0.22), to within 0.01 eV. Here k is in the reciprocal axes of the conventional cell."]}, "run_times": {"this_calculation": ["The learned potential PET-MAD, first guess at the structure, which DFT may not use (64 atoms): 19 s on 4 vCPUs (AMD EPYC).", "VASP, SCAN single point, 2 runs (64 atoms): 13 min (4 k-points, spin-polarised, light settings) and 15 min (36 k-points) on 16 vCPUs.", "The learned potential PET-OMat, finite-difference Hessian to precondition DFT's relaxation (64 atoms): 13 s on 4 vCPUs (AMD EPYC).", "VASP, SCAN relaxation (64 atoms, 4 k-points, 3 steps): 18 min on 16 vCPUs (Intel Xeon).", "VASP, SCAN single point with band energies (64 atoms, 8 k-points, bands at 60 k-points): 64 min on 16 vCPUs (Intel Xeon).", "Together these used 29 vCPU-hours."]}}